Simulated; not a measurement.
{"film": "TiN", "face": "TiN(100)", "precursor": "Ti(CH3)Cl3", "co_reactants": ["NH3", "H2"], "about": "A calculated cycle of thermal atomic layer deposition (ALD), in growth on one face of the film itself, so it says nothing of nucleation on another material. Its values are calculated, and use a measurement only where they say so. The precursor and the process may never have been tried, and volatility wasn't calculated. * marks an adsorbed species, (g) a gas and (s) a solid. Formulas show which atoms are joined, and no multiple bonds.", "caveat": "In rev-vdW-DF2's tests of this slab with Cl, CO and an adatom, a finer k-mesh than the energies' moved an energy of adsorption by up to 0.03 eV (1.4%), a wider cell (where the site was the same) by 0.010 eV (0.5%), and more held layers by 0.12 eV (6.2%), where the percentages are of those energies' mean size. Its low work function can bring the program's warning of density in the vacuum, but 7.5 Å more vacuum moved the energies of NH₃, NH₂ and Br by under 0.001 eV (0.1% of their binding). Vibrations are taken on a rigid slab, so by the reduced mass the stretch of a bond to one of its N, other than H's, can be a quarter or more too low.", "series": ["Thermal ALD on TiN(100) with NH3 and then H2, in which the metal's precursor changes", "Thermal ALD on TiN(100) from Ti(CH3)Cl3, in which the co-reactant changes", "Thermal ALD from Ti(CH3)Cl3 and NH3 and then H2, in which the film or its face changes"], "conditions": "Ti(CH3)Cl3 at 10 Pa for 2 s, then NH3 at 100 Pa for 10 s, then H2 at 100 Pa for 10 s, each followed by 5 s in vacuum.", "method": {"slab": "The slab was cut from the crystal at rev-vdW-DF2's lattice (a = 4.230 Å), and is 6.4 Å thick, with its lowest 50% of atoms held and N and Ti outermost. In rev-vdW-DF2 it had the lowest surface energy of 6 endings with the film's own formula, of 6 low-index faces that aren't polar, each in its smallest cell.", "dft": "Plane-wave PAW DFT in our DFT code. Each adsorbed fragment and each step was calculated alone on a slab about 11 to 14 Å wide. Learned potentials proposed poses and paths, and rev-vdW-DF2 gave the structures and the adsorbates' harmonic vibrations. r²SCAN+rVV10, optB88-vdW and RPBE are single points on those. optB88-vdW is close kin to rev-vdW-DF2, so their agreement shows little. RPBE has no dispersion, and can leave a molecule unbound on those structures, which acts as a false barrier to its landing, so its kinetics means little for bulky precursors.", "network": "The steps were listed by rule: the loss of each ligand, the scissions of small fragments, chosen transfers of H and of ligands, and the ways to volatile products. A step outside that list may be faster. A metal complex or silane that any of our cycles doses is taken only in the pose in which it lands, even where a step makes it on the face. Some have a form that is lower by 0.2 to about 2 eV, so such a step can be far too slow. No step here joins C* to C2*, which can matter. On a nitride the metal can also take one NH3, or a fragment of it, which may have fewer H as ligands leave. It keeps that while its other ligands leave in one assumed order. The metal and its N then join a nitride as at a kink, bare or with one adsorbed O, or in the further run with one halogen, and nitrides can grow in every run. No N bridges two adsorbed metal atoms, and the slab's own N can be bonded to, but leaves only by way of the solid. An amine or a hydrazine gives the metal N only by breaking on the face. For crowding, species with only N, H and the metal count as a co-reactant's, whichever reactant brought their N.", "rates": "Harmonic transition-state theory, on the adsorbates' own modes less a saddle's lowest, with those under 50 cm⁻¹ raised to that, and ideal gases with their full entropy. There's no tunnelling, and equivalent paths count once. Diffusion and a molecule's landing in its adsorbed state are assumed to have no barrier. An atom joins or leaves a solid, with no barrier, as a bare adatom. On a flat face a lone one usually lies well above the solid, so the last ligand may leave more easily at a real step or island. A metal atom can also do so with one of the face's O, as at a kink, and in a further run with one halogen. Either can give etching, which may or may not be real. Where DFT's layers of a compound film's own elements, or of Al or Zn, gather into islands, atoms also pass straight between those and the solids, which can speed etching as well as growth, though a step's values are a lone adatom's. Other atoms first have to leave theirs.", "simulation": "Our own mean-field rate equations, with 15 sites a nm² and nothing fitted to measurements, ran from the clean face for up to 100 cycles. Residues can go on building up for thousands, so even a growth that isn't marked as still changing may later fall, or stop. By-products never return, one with a metal, Si or B but no C or H leaves no faster than its vapour pressure in that functional allows (where it isn't also a reactant, and the calculated solids and 100 Pa of O2 can make it up; RPBE's is often many powers of ten above the others', and can give false etching), and the face keeps its structure. In a cycle, residues stay on top and block the face, and a solid that their chemical potentials favour is only noted. The precursor was also run by itself, on the steps that all its cycles on this face share, and once more with its metal's carbides, nitrides, oxides and phosphides free to grow and one atomic layer of the film within reach. Any carbon of its own can also become graphite, with no barrier, in a third such run, and in no other. In those three its own O, and its N except on a nitride, are crowded as its other fragments are. No other solid has a surface of its own, so the model can miss the growth of an oxide that ends a real window. The cycles ended sooner only where they repeated exactly, or were very slow to integrate. Any others are marked as still changing if their deposit varied by over 5% plus 0.005 atoms a nm² in the last 30, unless they swing. A swing's mean can depend on the time steps. The metal and each calculated compound of the film's two elements can grow, with no barrier to nucleation or to mixing, though a bare metal atom reaches a compound only through its pure solid, and one atomic layer of the earlier film can react in each cycle, or in the whole of a reactant's run by itself. Many windows rest on that depth. Bare foreign adatoms that are under 1e-20 a site name no solid, unless the face also holds islands of them, or bare carbon chains.", "crowding": "A fragment's binding weakens as in DFT's layers of it, or of one with the same two or more atoms other than H, and steeply beyond the densest, which a small cell can make too sharp for a large ligand. Any other, and NH3, is raised by the layer's spreading pressure times its van der Waals footprint, and if it's volatile by at most its binding. Any attraction in DFT's layers is left out, unless single atoms gather into islands. A gas with a calculated vapour pressure counts as volatile above 1e-4 Pa, a sharp switch that can itself start or stop the growth. Only this cycle's own layers lend their curves, so another cycle on this face may crowd the same fragment differently. A molecule that may lie on top of the layer takes almost no room, so one that evaporates slowly can pile up past a layer. A metal complex's saddle is raised as its reactants are, and any other by the mean of its two sides. There are no hydrogen bonds between unlike species, so NH3 and H2O are hindered too much. In 5678 of our rev-vdW-DF2 calculations of a fragment or a saddle in a layer of another, made after this rule was chosen, the mean rise was 0.52 eV, and 0.80 eV by this rule, whose mean error was 0.50 eV (77% of the rises' mean size). 40% of those layers were of O, CO, Cl or F, and 75% on pure metals. A full layer can jam, since a step's products need their whole size in it, which can give a false lack of growth. Growth can be very sensitive to those sizes: making one residue 7% smaller cut one cycle's a hundredfold, and giving fragments that differ only in H their own sizes, in place of one, moved some onsets by over 200 K, in several functionals alike. The model also assumes that H crowds only H, that bare metal atoms crowd only each other, that a co-reactant's own O, N, halogen, Si, B, Al or Zn species crowd only each other (but for O beside a halide or oxide precursor), and that all the rest crowd each other. In DFT's layers those groups do crowd each other. The assumption stands in for a real layer's defects and for reactions on top of it, so the groups' amounts can add up to more than a real face holds. One further run has a single group."}, "checks_against_measurements": ["This model missed our pass mark against published processes (70% of each outcome right, and temperatures within 50 K, better than guessing their median and 75% in order). So did an earlier version, whose cases guided its changes. It ran at its own doses, on flat faces, and is fitted to no case, but wasn't built blind to any. Growth counted, self-limited or not, at any temperature that the paper tried, unless one foreign solid stayed favoured. The figures are rev-vdW-DF2's. Its new cases are too few for a pass. Of 6 processes that grew the metal, it grew it in 3, but all of those are just old cases with one more dose. In 6 that grew an oxide or a nitride, it grew no metal, but nothing else either. For 7 precursors, its temperatures of decomposition were a mean 219 K from the published ones (42% of the absolute temperature; +162 K with its sign), or 120 K (23%; +40 K) if their carbon can become graphite, against 85 K for guessing their median. Many of the published ones are only upper bounds, and one is disputed. On the old cases, which are no test of the changes, it grew the metal in 19 of the 24 that did (RPBE in 4, and rev-vdW-DF2 in 2 if every adsorbate crowds every other), and wrongly in 3 of the 11 that didn't. It was off by 78 K (16%; +58 K) in 18 lowest reported temperatures of growth, against 47 K for guessing, and by 267 K (50%; +255 K) in 8 of decomposition, or 126 K (24%; +37 K) with graphite, against 86 K. Temperatures outside 50 to 650 °C count as those ends, and without graphite 9 of the 15 precursors didn't decompose below 650 °C. Most of the processes that grew the metal burn the ligands of Ru, Rh or Ir, and none confirms the model's growth from a chloride, or of a silicide or an aluminide.", "The model also missed our pass mark on published processes for Co, Cu, Ni, Pt, W and four nitrides, with no silicide or aluminide among them. They were listed beforehand, but the model was then changed after runs on closely related cycles, and a few weren't calculated. In rev-vdW-DF2 it grew the metal in 13 of 15 that did (7 if every adsorbate crowds every other, and 4 in RPBE), though two of those were only a Cu precursor's own decomposition. The count stayed at 13 until more of nitrogen's steps were added, which made it 14, but that came after these results had been seen, so the gain is no test. It grew the metal in just 2 of 12 more that had been set aside as poorer tests. It grew a conducting nitride in 2 of 10 that did, and only from 450 °C. Of 28 that gave an oxide, another nitride or nothing, it wrongly grew the conductor in 11 (4 with that crowding), and nothing in 14. With O₂ or O₃ as the only co-reactant, all 12 processes of Co, Cu, Ni and W really gave oxides, but it gave the metal in 7. It was off by a mean 122 K (23% of the absolute temperature; +89 K with its sign) in 11 lowest reported temperatures of growth, most of all on the nitrides, against 79 K for guessing their median. In 11 temperatures of decomposition, many only bounds and none on Cu or Ni, it was off by 264 K (51%; +264 K), or 135 K (26%; +84 K) with graphite, against 66 K. Those figures count as 650 °C the 2 that didn't grow below that, and the 7 that didn't decompose (1 with graphite).", "Against the tabulated enthalpies of 26 whole reactions of 12 precursors (halides, carbonyls and RuO₄), for each molecule of precursor, the mean absolute error was 1.57 eV (47% of the mean size) in rev-vdW-DF2, 1.59 (47%) in r²SCAN+rVV10, 1.94 (57%) in optB88-vdW and 1.76 (52%) in RPBE. Every one was too far uphill in every method, so the methods' spread doesn't show this error. VASP repeated three of them in all but RPBE, and was a further 0.05 to 0.36 eV uphill (2% to 13% of the error). In rev-vdW-DF2, 93 differences between them of over 0.3 eV (5.1 on average) were 15% off, and 95% had the right sign. So rev-vdW-DF2 missed our pass mark (0.5 eV and 15%). For 3 that burn two precursors' ligands, the mean absolute error was 5.53 eV (8.9% of the mean size) in rev-vdW-DF2, 4.46 (7.1%) in r²SCAN+rVV10, 5.67 (9.1%) in optB88-vdW and 4.88 (7.8%) in RPBE. So rev-vdW-DF2 missed our pass mark (the same).", "Against 15 barriers of small molecules on Ru, Rh, Ir and NiAl, derived from measurements (three are those of functionals that match molecular beams, one of them RPBE), the mean absolute error was 0.41 eV (46% of the mean size) in rev-vdW-DF2, 0.50 (55%) in r²SCAN+rVV10, 0.35 (39%) in optB88-vdW and 0.16 (18%) in RPBE. On average rev-vdW-DF2 put the 7 from the gas 0.56 eV (77%) too low, the 5 splittings on the surface 0.29 eV (31%) too low and the 3 recombinations 0.28 eV (22%) too high. In rev-vdW-DF2, 29 differences between them of over 0.2 eV (0.87 on average) were 58% off, and 86% had the right sign. So rev-vdW-DF2 missed our pass mark (0.2 eV and 25%, with differences under 50% off and 85% right in sign). RPBE met it. Trends between faces are barely tested. No measured case had a halogen, a precursor or a large ligand, or was on Mo or a silicide.", "Against 9 binding energies of H, O and small molecules on Ru, Rh and Ir, derived from measurements, the mean absolute error was 0.33 eV (29% of the mean size) in rev-vdW-DF2, 0.49 (43%) in r²SCAN+rVV10, 0.33 (29%) in optB88-vdW and 0.29 (25%) in RPBE. In rev-vdW-DF2, all of them were too strong. RPBE's error is mostly that of NH₃ and two alkanes, which it binds too weakly or not at all. In rev-vdW-DF2, 7 differences between them of over 0.2 eV (0.61 on average) were 25% off, and 100% had the right sign. So rev-vdW-DF2 missed our pass mark (0.2 eV and 25%, with differences under 50% off and 85% right in sign). Trends between faces are barely tested. No measured case had a halogen, a precursor or a large ligand, or was on Mo or a compound."], "this_network": {"fragments": 76, "steps": {"with a saddle": 139, "with no saddle on their lowest proposed path": 2, "with an estimated top": 12, "dropped, since a fragment of theirs falls apart by itself": 2, "left out for want of a value": 2}, "layers": 13, "left_out": ["TiNCl3* + H* → TiNCl2* + HCl*", "Ti(NH2)Cl* + H* → Ti(NH2)* + HCl*"]}, "how_steps_are_given": "Each functional's list is the reaction energy and the barrier (electronic, in eV), and log10 of the rate constant per second at 200, 300 and 400 °C. All are for the bare face, and count from reactants that lie apart, so crowding changes them. A rate is the constant times each reactant's coverage, and a landing's is for one site at its dose's pressure. The bonds and the prefactor are rev-vdW-DF2's, and the prefactor goes with the electronic barrier at 300 °C. The lists of fastest steps rank only scissions, chosen transfers and desorption, and not additions or most other reverse steps, which may be faster.", "cycle": {"simulation": "rev-vdW-DF2's at 375 °C", "outcome": "self-limited growth", "its last cycle's balance for each Ti atom, to two figures, without traces but with side reactions, which an endless supply of gas can make huge": "18 Ti(CH3)Cl3(g) + 0.073 H2(g) + NH3(g) → TiN(s) + 3 TiCl4(g) + 14 TiCl3(g) + 14 CH3(g) + 3.3 CH4(g)", "doubt": "For its gases to leave at 375 °C, the model's crowding has to weaken their binding: TiCl4's by at least 1.3 eV. On a real face they may stay, or react in another way.", "route": "One closed route along that cycle's net flows, for one unit of TiN. Others run beside it, so its net reaction needn't be the balance. On balance this route takes up no H2.", "net": {"reaction": "4 Ti(CH3)Cl3(g) + NH3(g) → TiN(s) + 3 TiCl4(g) + CH3(g) + 3 CH4(g)", "electronic energy, and free energy at 200, 300 and 400 °C with each gas at 1 bar, in eV": {"rev-vdW-DF2": [-3.19, -3.9, -4.03, -4.15], "r²SCAN+rVV10": [-3.24, -3.95, -4.08, -4.2], "optB88-vdW": [-3.18, -3.89, -4.02, -4.14], "RPBE": [-2.58, -3.29, -3.42, -3.54]}, "agreement": "The functionals agree on the sign at 300 °C, where they differ by up to 0.66 eV, or 17% of its mean size."}, "doses": [{"dose": "Ti(CH3)Cl3", "sum": "4 Ti(CH3)Cl3(g) + Ti(NH)Cl3* → TiN(s) + 3 TiCl4(g) + Ti(CH2)Cl3* + CH3(g) + 2 CH4(g)", "steps": [{"step": "Ti(CH3)Cl3(g) → Ti(CH3)Cl3*", "times": "4", "rev-vdW-DF2": [-3.45, 0.0, 3.8, 3.8, 3.7], "r²SCAN+rVV10": [-3.93, 0.0, 3.8, 3.8, 3.7], "optB88-vdW": [-3.59, 0.0, 3.8, 3.8, 3.7], "RPBE": [-1.63, 0.0, 3.8, 3.8, 3.7]}, {"step": "Ti(CH3)Cl3* → Ti(CH2)Cl3* + H*", "rev-vdW-DF2": [1.05, 1.39, -1.0, 1.4, 3.1], "r²SCAN+rVV10": [0.87, 1.42, -1.3, 1.1, 2.8], "optB88-vdW": [0.95, 1.44, -1.6, 0.9, 2.6], "RPBE": [0.99, 1.44, -1.5, 0.9, 2.7], "bonds_at_the_saddle": "C–H 1.72 Å", "log10_prefactor": 13.6}, {"step": "Ti(CH3)Cl3* → TiCl3* + CH3*", "rev-vdW-DF2": [1.02, 1.51, -2.3, 0.5, 2.4], "r²SCAN+rVV10": [0.95, 1.65, -3.8, -0.7, 1.4], "optB88-vdW": [0.96, 1.5, -2.2, 0.6, 2.5], "RPBE": [0.71, 1.47, -1.8, 0.9, 2.8], "bonds_at_the_saddle": "Ti–C 3.72 Å", "log10_prefactor": 13.8}, {"step": "Ti(NH)Cl3* → Ti(NH)Cl2* + Cl*", "rev-vdW-DF2": [0.61, 0.86, 4.0, 5.6, 6.7], "r²SCAN+rVV10": [0.65, 0.92, 3.3, 5.0, 6.2], "optB88-vdW": [0.59, 0.84, 4.2, 5.7, 6.8], "RPBE": [0.33, 0.77, 5.0, 6.4, 7.4], "bonds_at_the_saddle": "Ti–Cl 3.85 Å", "log10_prefactor": 13.1}, {"step": "Ti(NH)Cl2* → TiNCl2* + H*", "rev-vdW-DF2": [0.73, 1.2, 0.5, 2.5, 4.0], "r²SCAN+rVV10": [0.55, 1.22, 0.2, 2.3, 3.8], "optB88-vdW": [0.62, 1.27, -0.2, 1.9, 3.5], "RPBE": [0.68, 1.3, -0.6, 1.7, 3.2], "bonds_at_the_saddle": "N–H 1.36 Å", "log10_prefactor": 13.1}, {"step": "Ti(CH3)Cl3* + H* → TiCl3* + CH4*", "times": "2", "rev-vdW-DF2": [-0.04, 0.45, 8.0, 8.9, 9.5], "r²SCAN+rVV10": [0.14, 0.62, 6.2, 7.4, 8.2], "optB88-vdW": [0.02, 0.53, 7.1, 8.2, 8.9], "RPBE": [-0.4, 0.34, 9.2, 9.9, 10.3], "bonds_at_the_saddle": "Ti–C 2.25 Å, C–H 1.47 Å", "log10_prefactor": 12.8}, {"step": "TiNCl2* → TiNCl* + Cl*", "rev-vdW-DF2": [1.22, 1.48, -2.8, -0.1, 1.9], "r²SCAN+rVV10": [1.09, 1.57, -3.8, -0.9, 1.1], "optB88-vdW": [1.17, 1.46, -2.6, 0.1, 2.0], "RPBE": [1.03, 1.44, -2.4, 0.3, 2.1], "bonds_at_the_saddle": "Ti–Cl 3.98 Å", "log10_prefactor": 12.9}, {"step": "TiNCl* → TiN* + Cl*", "rev-vdW-DF2": [1.05, 1.18, -0.2, 2.0, 3.5], "r²SCAN+rVV10": [1.22, 1.37, -2.2, 0.3, 2.1], "optB88-vdW": [1.04, 1.17, -0.1, 2.1, 3.6], "RPBE": [1.05, 1.24, -0.9, 1.4, 3.1], "bonds_at_the_saddle": "Ti–Cl 3.76 Å", "log10_prefactor": 12.4}, {"step": "TiCl3* + Cl* → TiCl4*", "times": "3", "rev-vdW-DF2": [-0.96, 0.27, 9.1, 9.6, 9.9], "r²SCAN+rVV10": [-0.88, 0.43, 7.4, 8.2, 8.7], "optB88-vdW": [-0.92, 0.28, 8.9, 9.5, 9.8], "RPBE": [-0.67, 0.46, 7.1, 7.9, 8.5], "bonds_at_the_saddle": "Ti–Cl 3.87 Å", "log10_prefactor": 11.9}, {"step": "TiCl4* → TiCl4(g)", "times": "3", "rev-vdW-DF2": [3.84, 3.84, -21.9, -15.0, -10.1], "r²SCAN+rVV10": [4.39, 4.39, -27.7, -19.8, -14.2], "optB88-vdW": [4.0, 4.0, -23.6, -16.4, -11.3], "RPBE": [2.08, 2.08, -3.1, 0.5, 3.1], "log10_prefactor": 18.8}, {"step": "TiN* → TiN(s), as at a kink, with no saddle by assumption", "reaction_energy_eV": {"rev-vdW-DF2": -4.02, "r²SCAN+rVV10": -4.18, "optB88-vdW": -3.94, "RPBE": -3.71}}, {"step": "CH3* → CH3(g)", "rev-vdW-DF2": [1.82, 1.82, -2.9, 0.2, 2.4], "r²SCAN+rVV10": [1.85, 1.85, -3.3, -0.1, 2.2], "optB88-vdW": [1.88, 1.88, -3.5, -0.2, 2.0], "RPBE": [1.46, 1.46, 0.9, 3.4, 5.2], "log10_prefactor": 16.3}, {"step": "CH4* → CH4(g)", "times": "2", "rev-vdW-DF2": [0.17, 0.17, 11.9, 12.0, 12.1], "r²SCAN+rVV10": [0.23, 0.23, 11.3, 11.5, 11.7], "optB88-vdW": [0.22, 0.22, 11.4, 11.6, 11.7], "RPBE": [-0.11, 0.0, 13.0, 13.1, 13.1], "log10_prefactor": 13.5}]}, {"dose": "NH3", "sum": "Ti(CH2)Cl3* + NH3(g) → Ti(NH)Cl3* + CH4(g)", "steps": [{"step": "NH3(g) → NH3*", "rev-vdW-DF2": [-0.86, 0.0, 5.3, 5.2, 5.2], "r²SCAN+rVV10": [-0.93, 0.0, 5.3, 5.2, 5.2], "optB88-vdW": [-0.89, 0.0, 5.3, 5.2, 5.2], "RPBE": [-0.37, 0.0, 5.3, 5.2, 5.2]}, {"step": "NH3* → NH2* + H*", "rev-vdW-DF2": [0.78, 1.06, 2.4, 4.1, 5.2], "r²SCAN+rVV10": [0.55, 1.03, 2.7, 4.3, 5.4], "optB88-vdW": [0.64, 1.08, 2.1, 3.8, 5.0], "RPBE": [0.67, 1.1, 1.9, 3.7, 4.9], "bonds_at_the_saddle": "N–H 1.51 Å", "log10_prefactor": 13.3}, {"step": "Ti(CH2)Cl3* + H* → Ti(CH3)Cl3*", "rev-vdW-DF2": [-1.05, 0.34, 8.7, 9.4, 9.9], "r²SCAN+rVV10": [-0.87, 0.54, 6.5, 7.6, 8.3], "optB88-vdW": [-0.95, 0.49, 7.1, 8.0, 8.7], "RPBE": [-0.99, 0.45, 7.5, 8.4, 9.0], "bonds_at_the_saddle": "C–H 1.72 Å", "log10_prefactor": 12.4}, {"step": "Ti(CH3)Cl3* + H* → TiCl3* + CH4*", "values": "as above"}, {"step": "TiCl3* + NH2* → Ti(NH2)Cl3*", "rev-vdW-DF2": [-1.68, 0.1, 10.9, 11.1, 11.2], "r²SCAN+rVV10": [-1.65, 0.23, 9.5, 10.0, 10.3], "optB88-vdW": [-1.64, 0.11, 10.8, 11.0, 11.2], "RPBE": [-1.4, 0.26, 9.2, 9.7, 10.1], "bonds_at_the_saddle": "Ti–N 4.20 Å", "log10_prefactor": 12.0}, {"step": "Ti(NH2)Cl3* → Ti(NH)Cl3* + H*", "rev-vdW-DF2": [0.87, 1.38, -0.3, 2.0, 3.6], "r²SCAN+rVV10": [0.72, 1.43, -0.8, 1.6, 3.3], "optB88-vdW": [0.77, 1.44, -1.0, 1.4, 3.1], "RPBE": [0.81, 1.47, -1.3, 1.2, 2.9], "bonds_at_the_saddle": "N–H 1.41 Å", "log10_prefactor": 14.1}, {"step": "CH4* → CH4(g)", "values": "as above"}]}]}, "competing_reactions": {"fastest_steps_of_each_reactant_and_ligand": {"Ti(CH3)Cl3*": [{"step": "Ti(CH3)Cl3* + H* → TiCl3* + CH4*", "values": "as above"}, {"step": "Ti(CH3)Cl3* → Ti(CH3)Cl2* + Cl*", "rev-vdW-DF2": [0.88, 1.08, 2.1, 4.1, 5.5], "r²SCAN+rVV10": [0.93, 1.14, 1.3, 3.5, 5.0], "optB88-vdW": [0.86, 1.06, 2.2, 4.2, 5.6], "RPBE": [0.6, 0.98, 3.1, 4.9, 6.2], "bonds_at_the_saddle": "Ti–Cl 3.79 Å", "log10_prefactor": 13.5}, {"step": "Ti(CH3)Cl3* → Ti(CH2)Cl3* + H*", "values": "as above"}, {"step": "Ti(CH3)Cl3* → Ti(CH3)Cl3(g)", "rev-vdW-DF2": [3.45, 3.45, -16.8, -10.6, -6.3], "r²SCAN+rVV10": [3.93, 3.93, -21.9, -14.8, -9.9], "optB88-vdW": [3.59, 3.59, -18.3, -11.9, -7.3], "RPBE": [1.63, 1.63, 2.6, 5.4, 7.4], "log10_prefactor": 19.7}], "NH3*": [{"step": "NH3* + NH* → 2 NH2*", "rev-vdW-DF2": [-0.42, 0.0, 13.0, 13.1, 13.1], "r²SCAN+rVV10": [-0.51, 0.0, 13.0, 13.1, 13.1], "optB88-vdW": [-0.43, 0.0, 13.0, 13.1, 13.1], "RPBE": [-0.42, 0.04, 12.9, 12.7, 12.5], "bonds_at_the_saddle": "N–H 1.29 Å, N–H 1.34 Å", "log10_prefactor": 13.1}, {"step": "NH3* + N* → NH2* + NH*", "rev-vdW-DF2": [-0.68, 0.15, 11.6, 11.6, 11.6], "r²SCAN+rVV10": [-0.97, 0.11, 12.0, 12.0, 11.9], "optB88-vdW": [-0.91, 0.16, 11.4, 11.5, 11.5], "RPBE": [-1.06, 0.24, 10.6, 10.8, 11.0], "bonds_at_the_saddle": "N–H 1.23 Å, N–H 1.40 Å", "log10_prefactor": 12.9}, {"step": "NH3* → NH3(g)", "rev-vdW-DF2": [0.86, 0.86, 7.0, 8.4, 9.3], "r²SCAN+rVV10": [0.93, 0.93, 6.2, 7.7, 8.8], "optB88-vdW": [0.89, 0.89, 6.7, 8.1, 9.1], "RPBE": [0.37, 0.37, 12.2, 12.7, 13.0], "log10_prefactor": 15.9}, {"step": "NH3* → NH2* + H*", "values": "as above"}], "H2*": [{"step": "H2* → H2(g)", "rev-vdW-DF2": [0.12, 0.12, 13.0, 13.1, 13.1], "r²SCAN+rVV10": [0.17, 0.17, 12.6, 12.7, 12.8], "optB88-vdW": [0.13, 0.13, 13.0, 13.1, 13.1], "RPBE": [-0.07, 0.0, 13.0, 13.1, 13.1], "log10_prefactor": 14.1}, {"step": "H2* → 2 H*", "rev-vdW-DF2": [0.61, 0.89, 2.6, 4.2, 5.2], "r²SCAN+rVV10": [0.36, 0.85, 3.1, 4.5, 5.5], "optB88-vdW": [0.51, 0.94, 2.0, 3.7, 4.8], "RPBE": [0.54, 0.94, 2.1, 3.7, 4.8], "bonds_at_the_saddle": "H–H 1.19 Å", "log10_prefactor": 11.9}, {"step": "H2* + Cl* → Cl* + 2 H*", "note": "No minimum was found for HCl*, whose pieces stand for it.", "rev-vdW-DF2": [0.61, 1.78, -5.9, -2.7, -0.4], "r²SCAN+rVV10": [0.36, 1.87, -6.8, -3.5, -1.1], "optB88-vdW": [0.51, 1.81, -6.3, -3.0, -0.7], "RPBE": [0.54, 1.78, -5.9, -2.7, -0.4], "bonds_at_the_saddle": "H–H 3.76 Å, H–Cl 1.30 Å", "log10_prefactor": 13.0}], "CH3*": [{"step": "CH3* → CH3(g)", "values": "as above"}, {"step": "CH3* → CH2* + H*", "rev-vdW-DF2": [1.52, 2.06, -9.0, -5.3, -2.8], "r²SCAN+rVV10": [1.59, 2.33, -11.9, -7.7, -4.8], "optB88-vdW": [1.57, 2.18, -10.3, -6.4, -3.7], "RPBE": [1.81, 2.42, -12.8, -8.5, -5.5], "bonds_at_the_saddle": "C–H 1.82 Å", "log10_prefactor": 12.7}]}, "the_precursor_alone": {"about": "One dose and purge of the precursor on the clean face at 400 °C, in rev-vdW-DF2's simulation.", "gases_given_off_less_taken_up_per_nm2": {"Ti(CH3)Cl3(g)": -31, "TiCl3(g)": 28, "CH3(g)": 27, "CH4(g)": 2.4, "TiCl4(g)": 0.51, "C2H2(g)": 0.11}, "left_on_each_nm2": {"Ti(CH2)Cl3*": 1.9, "TiCl2*": 0.3, "TiCl4*": 0.098, "Ti*": 0.085}, "doubt": "For its gases to leave at 400 °C, the model's crowding has to weaken their binding: TiCl4's by at least 1.2 eV. On a real face they may stay, or react in another way.", "one_of_its_routes": "Ti(CH3)Cl3(g) → TiCl3(g) + CH3(g)", "steps": [{"step": "Ti(CH3)Cl3(g) → Ti(CH3)Cl3*", "values": "as above"}, {"step": "Ti(CH3)Cl3* → Ti(CH3)Cl2* + Cl*", "values": "as above"}, {"step": "Ti(CH3)Cl2* → TiCl2* + CH3*", "rev-vdW-DF2": [0.67, 1.23, -0.5, 1.8, 3.4], "r²SCAN+rVV10": [0.56, 1.2, -0.2, 2.0, 3.6], "optB88-vdW": [0.59, 1.18, 0.1, 2.2, 3.8], "RPBE": [0.51, 1.27, -0.9, 1.4, 3.1], "bonds_at_the_saddle": "Ti–C 3.65 Å", "log10_prefactor": 12.6}, {"step": "TiCl2* + Cl* → TiCl3*", "rev-vdW-DF2": [-0.54, 0.37, 8.4, 9.1, 9.5], "r²SCAN+rVV10": [-0.53, 0.43, 7.6, 8.5, 9.0], "optB88-vdW": [-0.49, 0.38, 8.2, 8.9, 9.4], "RPBE": [-0.41, 0.52, 6.7, 7.7, 8.4], "bonds_at_the_saddle": "Ti–Cl 3.52 Å", "log10_prefactor": 12.3}, {"step": "TiCl3* → TiCl3(g)", "rev-vdW-DF2": [3.32, 3.32, -16.4, -10.5, -6.3], "r²SCAN+rVV10": [3.58, 3.58, -19.2, -12.7, -8.2], "optB88-vdW": [3.41, 3.41, -17.4, -11.2, -7.0], "RPBE": [1.82, 1.82, -0.5, 2.7, 4.9], "log10_prefactor": 18.8}, {"step": "CH3* → CH3(g)", "values": "as above"}]}, "by_thermodynamics": {"about": "Each reactant's most favourable overall reaction by itself or with the film, whatever its rate, among the calculated solids and this network's gases, by rev-vdW-DF2's free energy at 300 °C.", "Ti(CH3)Cl3": {"reaction": "Ti(CH3)Cl3(g) → 1/4 TiC(s) + 3/4 TiCl4(g) + 3/4 CH4(g)", "electronic energy, and free energy at 200, 300 and 400 °C with each gas at 1 bar, in eV": {"rev-vdW-DF2": [-0.89, -1.03, -1.05, -1.08], "r²SCAN+rVV10": [-0.85, -0.99, -1.01, -1.04], "optB88-vdW": [-0.85, -0.99, -1.02, -1.05], "RPBE": [-0.76, -0.9, -0.92, -0.95]}, "agreement": "The functionals agree on the sign at 300 °C, where they differ by up to 0.13 eV, or 13% of its mean size."}, "NH3": {"reaction": "NH3(g) → 3/2 H2(g) + 1/2 N2(g)", "electronic energy, and free energy at 200, 300 and 400 °C with each gas at 1 bar, in eV": {"rev-vdW-DF2": [0.84, -0.01, -0.12, -0.24], "r²SCAN+rVV10": [0.99, 0.14, 0.03, -0.09], "optB88-vdW": [0.77, -0.08, -0.19, -0.31], "RPBE": [0.8, -0.05, -0.16, -0.28]}, "agreement": "The functionals disagree on the sign at 300 °C, where they differ by up to 0.22 eV, or 176% of its mean size."}, "H2": "none"}, "decomposition_in_the_gas": {"method": "Single points in Gaussian bases in our DFT code, on PBE0-D3(BJ) structures, for the single steps that a search with the learned potential OrbMol-v2 found likeliest. Saddles have transition-state theory's rates, and bonds that break without one a ceiling, from rejoining at every collision. The rates are for 10 Pa of the vapour in 100 Pa of N2, and are forward ones alone, so less is lost where the products rejoin. Surfaces, chains and routes of several steps aren't counted, and can be far faster. Against 5 measured rates of silanes' and aluminium alkyls' eliminations at high pressure, the rates were off by a mean factor of 18.1 in ωB97M-V, 19.8 in PBE0-D3(BJ) and 86.0 in r²SCAN-D4. As free-energy barriers, in ωB97M-V, 8 differences between them of over 0.2 eV (0.68 on average) were 29% off, and 100% had the right sign. So ωB97M-V missed our pass mark (tenfold, with differences under 50% off and 85% right in sign). No transition metal's rate was checked, nor the slowing at low pressure. These rates aren't in the simulation.", "Ti(CH3)Cl3": {"fastest_at_400_°C": "Ti(CH3)Cl3 → TiCl3 + CH3", "log10 of a ceiling on the calculated channels' forward rate per second at 200, 300 and 400 °C": {"ωB97M-V": [-5.4, -1.9, 0.3], "PBE0-D3(BJ)": [-5.9, -2.3, 0.0], "r²SCAN-D4": [-7.2, -3.2, -0.7], "ωB97M(2)": [-7.0, -3.1, -0.6], "CCSD(T)": [-7.2, -3.2, -0.7]}}, "NH3": {"fastest_at_400_°C": "NH3 → NH2 + H", "log10 of a ceiling on the calculated channels' forward rate per second at 200, 300 and 400 °C": {"ωB97M-V": [-38.2, -29.6, -23.6], "PBE0-D3(BJ)": [-36.8, -28.6, -22.7], "r²SCAN-D4": [-36.3, -28.1, -22.3], "ωB97M(2)": [-38.4, -29.8, -23.8], "CCSD(T)": [-37.9, -29.4, -23.5]}}, "H2": {"fastest_at_400_°C": "H2 → 2 H", "log10 of a ceiling on the calculated channels' forward rate per second at 200, 300 and 400 °C": {"ωB97M-V": [-39.8, -31.6, -25.8], "PBE0-D3(BJ)": [-38.0, -30.1, -24.5], "r²SCAN-D4": [-39.4, -31.3, -25.6], "ωB97M(2)": [-39.8, -31.6, -25.8], "CCSD(T)": [-40.2, -31.9, -26.1]}}}}, "simulated_growth": {"about": "Simulated every 25 °C. Growth is the metal's atoms a nm² in the last cycle, and counts from 0.15. It's unlimited, as in chemical vapour deposition, if it's over 30 or if a dose of the precursor by itself still deposits over a quarter as much after 200 to 1,900 s of it, on the shared steps, which lack any traps or routes that this cycle's add. That deposit may then still be changing, by tenfold or more. What one reactant deposits otherwise is named at about that share, and etching is a net loss of the metal. Such rates assume an endless supply of gas. Self-limited growth needn't be saturated, since the cycle may clear the residues that stop a reactant by itself. A window is where growth is self-limited, the metal's share of the deposit is within 9 at.% of the film's, the precursor doesn't go on depositing with its residues, and no foreign solid is named. One is named only if it's favoured at the end of every dose (in unlimited growth, of the precursor's), among the elements and the incomplete set of compounds, nearly all binary, that were calculated. The face also has to hold over one atom a nm² of each of its foreign elements, even if only in whole ligands, so a solid may be favoured within a window too. Of several, the one that gains most for each of its atoms is named, though another may be more stable. All four functionals put every checked deposition from a halide, a carbonyl or RuO4 too far uphill, by about half of its enthalpy's mean size, so a lack of growth, or etching, may be false even where they agree.", "doubt": "On a nitride the model has only some of the states through which a real cycle may run, and the metal has to lose its halogens and organic ligands before it joins the film. That can decide the outcome, so a lack of growth may be false. In rev-vdW-DF2 a deposit of another composition grows at 650 °C, which doesn't count as the film. At 650 °C the solids gain 0.57 N for each Ti. Any metal from the precursor by itself grows at this compound face's rates, though it would soon cover the face, so such growth may be false. The precursor's carbon has no sink in the model's main runs, so any that stays shuts the face, and limits the growth by assumption. A lack of deposition by the precursor alone, or a window's upper end, is therefore no sign that it's stable. In the other limit, if its carbon can also become graphite with no barrier, which may be too easy, the precursor alone first goes on depositing at 425 °C in rev-vdW-DF2. Only bare C atoms and chains become graphite, so any other fragments can jam the face, and delay that by over 100 K.", "rev-vdW-DF2": {"outcomes": {"50 to 325 °C": "no growth of TiN", "350 to 425 °C": "self-limited growth", "450 to 500 °C": "unlimited growth, with solid C favoured", "525 to 625 °C": "unlimited growth, with solid TiC favoured", "650 °C": "unlimited growth, off the film's composition, with solid TiC favoured"}, "°C": [100, 150, 200, 250, 300, 350, 400], "Ti in a cycle": [0, 0, 0, 0, 0.014, 0.16, 1.3], "N in a cycle": [0, 0, 0, 0, 0.014, 0.16, 1.3], "Ti from the precursor alone, with no sink for its carbon": [0, 0, 0, 0, 0, 0, 0.1], "Ti from the precursor alone, if its residues can form solids, and its carbon graphite, with no barrier": [0, 0, 0, 0, 0, 0, 0.1], "C left in broken ligands by its first dose": [0, 0.045, 0.66, 1.7, 2.1, 2.2, 2.0], "at_325_°C_where_the_cycles_give_no_growth": {"left_on_each_nm2": {"TiNCl2*": 2.6, "Ti(NH)Cl3*": 0.18, "Ti(NH)Cl2*": 0.13}, "most_limiting_step": "TiNCl* → TiN* + Cl*, in the dose and purge of NH3. Its barrier on the bare face is 1.18 eV. Made ten times faster both ways, it raises the growth a few cycles later from 0.07 to 0.19, the most of 20 tried that pile up no residue. Over the last 20 of 200 more cycles the mean growth is 0.19 with that haste, and 0.07 without."}}, "r²SCAN+rVV10": {"outcomes": {"50 to 400 °C": "no growth of TiN", "425 to 525 °C": "self-limited growth", "550 to 600 °C": "unlimited growth, with solid C favoured", "625 to 650 °C": "unlimited growth, with solid TiC favoured"}, "°C": [100, 150, 200, 250, 300, 350, 400], "Ti in a cycle": [0, 0, 0, 0, 0, 0.021, 0.094], "N in a cycle": [0, 0, 0, 0, 0, 0.021, 0.094], "Ti from the precursor alone, with no sink for its carbon": [0, 0, 0, 0, 0, 0, 0], "Ti from the precursor alone, if its residues can form solids, and its carbon graphite, with no barrier": [0, 0, 0, 0, 0, 0, 0], "C left in broken ligands by its first dose": [0, 0.022, 0.51, 1.7, 2.2, 2.4, 2.4], "at_400_°C_where_the_cycles_give_no_growth": {"left_on_each_nm2": {"TiNCl2*": 1.7, "Ti(NH)Cl3*": 0.54, "TiNCl3*": 0.51}, "most_limiting_step": "TiNCl* → TiN* + Cl*, in the dose and purge of H2. Its barrier on the bare face is 1.37 eV. Made ten times faster both ways, it raises the growth a few cycles later from 0.094 to 0.28, the most of 22 tried that pile up no residue. Over the last 20 of 200 more cycles the mean growth is 0.28 with that haste, and 0.094 without."}}, "optB88-vdW": {"outcomes": {"50 to 325 °C": "no growth of TiN", "350 to 450 °C": "self-limited growth", "475 to 575 °C": "unlimited growth, with solid C favoured", "600 to 650 °C": "unlimited growth, with solid TiC favoured"}, "°C": [100, 150, 200, 250, 300, 350, 400], "Ti in a cycle": [0, 0, 0, 0, 0, 0.2, 1.4], "N in a cycle": [0, 0, 0, 0, 0, 0.2, 1.4], "Ti from the precursor alone, with no sink for its carbon": [0, 0, 0, 0, 0, 0, 0.042], "Ti from the precursor alone, if its residues can form solids, and its carbon graphite, with no barrier": [0, 0, 0, 0, 0, 0, 0.046], "C left in broken ligands by its first dose": [0, 0.01, 0.36, 1.6, 2.2, 2.3, 2.2], "at_325_°C_where_the_cycles_give_no_growth": {"left_on_each_nm2": {"TiNCl2*": 2.6, "TiNCl3*": 0.32}, "most_limiting_step": "TiNCl* → TiN* + Cl*, in the dose and purge of NH3. Its barrier on the bare face is 1.17 eV. Made ten times faster both ways, it raises the growth a few cycles later from 0.061 to 0.28, the most of 20 tried that pile up no residue. Over the last 20 of 200 more cycles the mean growth is 0.28 with that haste, and 0.061 without."}}, "RPBE": {"outcomes": {"50 to 175 °C": "no growth of TiN", "200 to 300 °C": "no growth of TiN, with solid C favoured", "325 to 575 °C": "no growth of TiN", "600 °C": "unlimited growth, off the film's composition", "625 to 650 °C": "unlimited growth"}, "°C": [100, 150, 200, 250, 300, 350, 400], "Ti in a cycle": [0, 0, 0, 0, 0.015, 0.052, 0.095], "N in a cycle": [0, 0, 0, 0, 0.015, 0.052, 0.094], "Ti from the precursor alone, with no sink for its carbon": [0, 0, 0, 0, 0.027, 0.012, 0.028], "Ti from the precursor alone, if its residues can form solids, and its carbon graphite, with no barrier": [0, 0, 0, 0, 0.027, 0.013, 0.042], "C left in broken ligands by its first dose": [0, 0, 0.098, 0.58, 0.76, 0.52, 0.29], "at_400_°C_where_the_cycles_give_no_growth": {"left_on_each_nm2": {}, "most_limiting_step": "TiCl4* → TiCl4(g), in the dose and purge of Ti(CH3)Cl3. Its barrier on the bare face is 2.08 eV. Made ten times faster both ways, it raises the growth a few cycles later from 0.095 to 0.54, the most of 31 tried that pile up no residue. Over the last 20 of 200 more cycles the mean growth is 0.54 with that haste, and 0.095 without."}}, "rev-vdW-DF2, if every adsorbate crowds every other": {"50 to 300 °C": "no growth of TiN", "325 to 400 °C": "self-limited growth", "425 to 500 °C": "unlimited growth, with solid C favoured", "525 to 600 °C": "unlimited growth, with solid TiC favoured", "625 to 650 °C": "unlimited growth, off the film's composition, with solid TiC favoured"}, "rev-vdW-DF2, if a metal atom can join or leave the film with one halogen, as at a kink": {"50 to 250 °C": "no growth of TiN", "275 to 400 °C": "self-limited growth", "425 to 500 °C": "unlimited growth, with solid C favoured", "525 to 600 °C": "unlimited growth, with solid TiC favoured", "625 to 650 °C": "unlimited growth, off the film's composition, with solid TiC favoured"}}, "one_simulated_cycle": {"about": "Cycle 10 of rev-vdW-DF2's simulation at 375 °C, on each nm². Only the largest amounts are given.", "doses": [{"dose": "Ti(CH3)Cl3", "gases_given_off_less_taken_up": {"Ti(CH3)Cl3(g)": -7.7, "CH3(g)": 6.1, "TiCl3(g)": 5.9, "TiCl4(g)": 1.3, "CH4(g)": 1.2, "C2H2(g)": 0.0063}, "left_after_its_purge": {"TiNCl2*": 2.3, "Ti(CH2)Cl3*": 0.4, "TiNCl3*": 0.091, "TiCl4*": 0.062}, "change_in_solids": {"TiN(s)": 0.32}}, {"dose": "NH3", "gases_given_off_less_taken_up": {"NH3(g)": -0.46, "CH4(g)": 0.25, "CH3(g)": 0.15, "H2(g)": 0.15, "C2H2(g)": 0.0056}, "left_after_its_purge": {"TiNCl2*": 2.0, "Ti(NH)Cl3*": 0.39, "TiNCl3*": 0.32}, "change_in_solids": {"TiN(s)": 0.058}}, {"dose": "H2", "gases_given_off_less_taken_up": {"H2(g)": -0.18, "NH3(g)": 0.021}, "left_after_its_purge": {"TiNCl2*": 1.9, "Ti(NH)Cl3*": 0.61, "TiNCl3*": 0.17, "Ti(NH)Cl2*": 0.085}, "change_in_solids": {"TiN(s)": 0.057}}]}, "simulated_window_up_to_400_°C": {"rev-vdW-DF2": "350 to 400 °C", "r²SCAN+rVV10": "none", "optB88-vdW": "350 to 400 °C", "RPBE": "none", "agreement": "The functionals disagree on whether there is one.", "rev-vdW-DF2, if every adsorbate crowds every other": "325 to 400 °C", "rev-vdW-DF2, if the steps whose tops weren't found have no barrier": "350 to 400 °C", "rev-vdW-DF2, if a metal atom can join or leave the film with one halogen, as at a kink": "275 to 400 °C", "what the precursor's own deposition leaves of each window if its carbon can also become graphite with no barrier": {"rev-vdW-DF2": "350 to 400 °C", "optB88-vdW": "350 to 400 °C"}, "caveat": "Within rev-vdW-DF2's window, a long dose of the precursor by itself favours solid C. It might go on decomposing on that solid, which the model can't show, so a real window may end far lower."}}